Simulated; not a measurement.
{"formula": "ZnV2S4", "space_group": "Ima2", "property": "effective masses", "method": {"name": "r²SCAN without spin–orbit coupling or phonons, as the bare bands' conductivity masses, averaged over each edge's carriers at 300 K", "program": "The DFT code and BoltzTraP2 26.3.1"}, "notes": ["A carrier's mass is the harmonic mean over directions.", "The distance to the next band is the least at one k-point, among the states within 0.1 eV of the edge.", "A density-of-states mass is that of one band with both spins which would hold as many carriers.", "The moments are held in their order, which a real crystal may have lost at 300 K. Another order, even of nearly the same energy, can halve or double a heavy mass.", "Coordinates of k are in the reciprocal axes of the conventional cell.", "The remaining notes are on the crystal's structure and ground state.", "r²SCAN can choose the wrong magnetic order, or give one to a crystal that really has none."], "caution": "Some of these results are doubtful; see the notes after them.", "values": {"electron_mass_mₑ": 7.2, "electron_masses_by_direction_mₑ": {"along c": 5.7, "along a": 6.8, "along b": 10}, "electron_density_of_states_mass_mₑ": 7.5, "effective_density_of_conduction_states_at_300_K_per_cm3": 5.2e+20, "conduction_bottom_at": "Γ", "distance_to_the_next_conduction_band_of_its_spin_eV": 0.0, "distance_to_the_conduction_bottom_of_the_other_spin_eV": 0.01, "hole_mass_mₑ": 5.8, "hole_masses_by_direction_mₑ": {"along a": 4.5, "along c": 4.6, "along b": 13}, "hole_density_of_states_mass_mₑ": 7.5, "effective_density_of_valence_states_at_300_K_per_cm3": 5.2e+20, "valence_top_at": "near k = (0.45, 0, 0.47)", "distance_to_the_next_valence_band_of_its_spin_eV": 0.0, "distance_to_the_valence_top_of_the_other_spin_eV": 0.58}, "structure": {"cell": {"a": 7.16, "b": 9.755, "c": 7.188}, "sites": [["Zn", "4b", 0.25, 0.1254, 0], ["V", "4a", 0, 0, 0.4874], ["V", "4b", 0.25, 0.7281, 0.204], ["S", "4b", 0.25, 0.0124, 0.7106], ["S", "4b", 0.25, 0.5171, 0.7517], ["S", "8c", 0.0207, 0.747, 0.9612]], "relaxed_in": "r²SCAN", "starting_structure": "a calculated one from the Alexandria database"}, "ground_state": {"method": "r²SCAN", "program": "dft", "energy_above_hull_meV_per_atom": 19, "magnetic_order": "ferromagnetic"}, "notes_on_the_results": {"notes": ["HSE06 puts the valence top at Γ, so the holes' masses may differ from these.", "The gap of these bands, 0.44 eV, is well under HSE06's, 1.40, but HSE06 can overstate the gaps of such compounds, so either may be the nearer.", "The real crystal may be a metal, without these band edges.", "The remaining notes are on the crystal's structure and ground state.", "Without a U, the gap in r²SCAN of a compound with moments on an open d shell can be several times too narrow."], "on_the_method": {"known_error": "We have no test on magnets or on bands as narrow as its electrons' and holes', whose masses depend strongly on the functional, and whose real carriers often hop as small polarons."}}, "run_times": {"this_property": ["r²SCAN single point with band energies, 6 runs (14 atoms, 192 k-points, spin-polarised): from 23 s (bands at 38 k-points) to 94 s (bands at 320 k-points) on 16 vCPUs (AMD EPYC), summing to 5.5 min.", "BoltzTraP2, band interpolation and Boltzmann transport (14 atoms, 12 bands, 557 irreducible k-points): 18 s on 4 vCPUs (AMD EPYC).", "Together these used 90 vCPU-minutes."]}}